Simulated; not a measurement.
{"formula": "Pb2CdOsO6", "space_group": "P2_1/c", "property": "plasma frequency and Fermi velocity", "method": {"name": "r²SCAN", "program": "The DFT code and BoltzTraP2 26.3.1", "known_error": "In our tests on 28 metals, its plasma frequencies missed the measured ones by 13% in the median and were mostly too high, most of all in the magnets Fe and FeSn, at 1.7 and 2.6 times the measured."}, "notes": ["BoltzTraP2 interpolated the bands from 534 irreducible k-points. The sums over the Fermi surface are at 300 K, without spin–orbit coupling. The plasma frequency is Drude's, unscreened. All electrons are taken to have one mean free path λ, which isn't calculated. Correlations that make electrons heavier are left out.", "These are the figures of the magnetic order that is given, and can change much with that order.", "The remaining notes are on the crystal's structure and ground state.", "Without a U, r²SCAN can turn an insulating oxide or halide with moments into a metal.", "The magnetic orders were compared without spin–orbit coupling, which is strong on Os, and can change which is lowest.", "r²SCAN can give a metal moments that are too large, or that the real one lacks, and can choose the wrong order."], "caution": "Some of these results are doubtful; see the notes after them.", "structure": {"cell": {"a": 5.691, "b": 5.895, "c": 9.922, "beta": 124.65}, "sites": [["Pb", "4e", 0.2381, 0.0409, 0.7446], ["Cd", "2a", 0, 0, 0], ["Os", "2d", 0.5, 0, 0.5], ["O", "4e", 0.184, 0.1801, 0.4624], ["O", "4e", 0.2689, 0.7324, 0.447], ["O", "4e", 0.3627, 0.0393, 0.2722]], "relaxed_in": "r²SCAN", "starting_structure": "a calculated one from the Alexandria database"}, "values": {"plasma_frequency_eV": 1.43, "rms_fermi_velocity_1e5_m_per_s": 2.41, "resistivity_times_mean_free_path_1e-16_ohm_m2": 60.7, "lowest_plasma_frequency_eV": 1.4, "highest_plasma_frequency_eV": 1.45, "resistivity_times_mean_free_path_along_best_axis_1e-16_ohm_m2": 58.3, "resistivity_times_mean_free_path_along_worst_axis_1e-16_ohm_m2": 62.8, "spin_polarisation_of_current_percent": 100}, "ground_state": {"method": "r²SCAN", "program": "dft", "energy_above_hull_meV_per_atom": 0, "magnetic_order": "ferromagnetic"}, "notes_on_the_results": {"notes": ["The plasma frequency is 1.45 eV normal to the bc plane, 1.43 along b and 1.40 along c, with a root mean square of 1.43.", "The resistivity times λ is 58.3 × 10⁻¹⁶ Ω m² along b, 61.1 at 3° from a and 62.8 at 3° from the normal to the ab plane, with a harmonic mean of 60.7.", "The mean plasma frequency is 1.43 eV for the majority spin and 0.00 eV for the minority spin, which add in squares. In these sums the two spins have 0.18 and 0.00 states per eV and atom. With one relaxation time, the current's spin polarisation is 100%, in favour of the majority spin.", "In this method it has few carriers, whose number rests on a slight overlap of the bands, so these figures are only rough."]}, "run_times": {"this_property": ["r²SCAN single point with band energies, 5 runs (20 atoms, 576 k-points, spin-polarised): from 57 s (bands at 320 k-points) to 3.6 min (bands at 534 k-points) on 16 vCPUs, summing to 9.7 min.", "BoltzTraP2, band interpolation and Boltzmann transport, 3 runs (20 atoms, 8 bands): from 4 s (84 irreducible k-points) to 5 s (534 irreducible k-points) on 4 vCPUs (AMD EPYC), summing to 13 s.", "Together these used 2.6 vCPU-hours."]}}